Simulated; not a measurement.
{"formula": "Pd3Ag2Ga8", "space_group": "P2/m", "property": "Bader charges", "method": {"name": "r²SCAN, with Bader's analysis of the density", "program": "our DFT code", "known_error": "In our tests on over 100 crystals, our DFT code's and VASP's mean charges of an element differed by 0.01 e in the median, and by about 0.3 e at most, in perchlorates, where our DFT code's match a calculation with all the electrons."}, "notes": ["Sites are numbered by element in the order of the structure's list, and are given only where an element's atoms differ by 0.05 e or more.", "A Bader charge is not an oxidation state: in a salt it's usually smaller, and in an alloy it also counts how the atoms share the space.", "Our own script averages the atoms' charges, and gives any maximum of the density on a bond between two like atoms of a non-metal or metalloid to those atoms.", "Electrons between the atoms, as in an electride, count as an atom's unless the density has a maximum there."], "structure": {"cell": {"a": 7.447, "b": 4.259, "c": 7.626, "beta": 112.14}, "sites": [["Pd", "1a", 0, 0, 0], ["Pd", "2n", 0.2774, 0.5, 0.2207], ["Ag", "2m", 0.1887, 0, 0.6997], ["Ga", "2m", 0.1976, 0, 0.3657], ["Ga", "2m", 0.4072, 0, 0.1123], ["Ga", "2n", 0.1109, 0.5, 0.8577], ["Ga", "2n", 0.3588, 0.5, 0.6026]], "relaxed_in": "r²SCAN", "starting_structure": "a calculated one from the Alexandria database"}, "values": {"mean_charges_e": {"Pd": -0.7, "Ag": -0.39, "Ga": 0.36}, "charges_of_unlike_sites_e": {"Pd1": -0.48, "Pd2": -0.81, "Ga1": 0.35, "Ga2": 0.34, "Ga3": 0.41, "Ga4": 0.34}, "mean_basin_volumes_Å3": {"Pd": 18.4, "Ag": 19.9, "Ga": 16.1}}, "ground_state": {"method": "r²SCAN", "program": "our DFT code", "energy_above_hull_meV_per_atom": 80, "magnetic_order": "none"}, "run_times": {"this_property": ["Our DFT code, r²SCAN single point with Bader charges (13 atoms, 384 k-points): 34 s on 16 vCPUs (Intel Xeon)."]}}